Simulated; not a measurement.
{"formula": "La2Au3Si", "space_group": "Fmmm", "property": "Bader charges", "method": {"name": "r²SCAN, with Bader's analysis of the density", "program": "our DFT code", "known_error": "In our tests on over 100 crystals, our DFT code's and VASP's mean charges of an element differed by 0.01 e in the median, and by about 0.3 e at most, in perchlorates, where our DFT code's match a calculation with all the electrons."}, "notes": ["Sites are numbered by element in the order of the structure's list, and are given only where an element's atoms differ by 0.05 e or more.", "A Bader charge is not an oxidation state: in a salt it's usually smaller, and in an alloy it also counts how the atoms share the space.", "Our own script averages the atoms' charges, and gives any maximum of the density on a bond between two like atoms of a non-metal or metalloid to those atoms.", "Electrons between the atoms, as in an electride, count as an atom's unless the density has a maximum there.", "The values leave out spin–orbit coupling."], "structure": {"cell": {"a": 7.885, "b": 9.159, "c": 15.86}, "sites": [["La", "8f", 0.25, 0.25, 0.25], ["La", "8g", 0.2355, 0, 0], ["Au", "8i", 0, 0, 0.1758], ["Au", "16m", 0, 0.2355, 0.4126], ["Si", "8i", 0, 0, 0.3354]], "relaxed_in": "r²SCAN", "starting_structure": "a calculated one from the Alexandria database"}, "values": {"mean_charges_e": {"La": 1.67, "Au": -1.04, "Si": -0.23}, "charges_of_unlike_sites_e": {"Au1": -1.0, "Au2": -1.06}, "mean_basin_volumes_Å3": {"La": 21.7, "Au": 26.4, "Si": 20.7}}, "ground_state": {"method": "r²SCAN", "program": "our DFT code", "energy_above_hull_meV_per_atom": 15, "magnetic_order": "none"}, "run_times": {"this_property": ["Our DFT code, r²SCAN single point with Bader charges (12 atoms, 320 k-points): 14 s on 16 vCPUs (AMD EPYC)."]}}